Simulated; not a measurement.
{"formula": "CaMnOS", "space_group": "Cmc2_1", "property": "magnetic ordering temperature, exchange couplings and magnons", "method": {"name": "r²SCAN fit to collinear orders' energies, with a classical Monte Carlo", "program": "The DFT code and UppASD 6.0.2", "known_error": "On insulators in our tests, it came within a quarter of the measured ordering temperature for 8 of 17, and was mostly too high."}, "notes": ["The couplings are from the energies of collinear orders, with the relaxed crystal held. 17 runs were made, in cells of up to 32 atoms. The k-meshes have 18 to 72 points.", "The Curie–Weiss temperature is much rougher than an ordering temperature, and can have the wrong sign where couplings compete.", "A coupling's neighbours are the number of such pairs that an atom of its first site has, on average.", "With the same couplings, quantum spins S would have mean-field and Curie–Weiss temperatures (S + 1)/S times as large as these classical ones.", "For Cr, Mn, Fe and Ni, r²SCAN's couplings are about 1.2 to 2.2 times too strong (judging by Alaei et al., arXiv:2504.15764). Classical spins order too low, which partly hides that in the temperature.", "The remaining notes are on the crystal's structure and ground state.", "r²SCAN can choose the wrong magnetic order, or give one to a crystal that really has none."], "caution": "Some of these results are doubtful; see the notes after them.", "structure": {"cell": {"a": 3.765, "b": 13.369, "c": 5.754}, "sites": [["Ca", "4a", 0, 0.1643, 0], ["Mn", "4a", 0, 0.4408, 0.0922], ["O", "4a", 0, 0.429, 0.4382], ["S", "4a", 0, 0.1675, 0.4936]], "relaxed_in": "r²SCAN", "starting_structure": "a calculated one from the Open Quantum Materials Database"}, "values": {"neel_temperature_K": 244, "mean_field_temperature_K": 627, "curie_weiss_temperature_K": -688, "model_keeps_the_order": true, "magnon_bandwidth_meV": 64, "fastest_magnon_speed_km_per_s": 23, "mean_spins_with_what_they_induce_μB": {"Mn": 5.0}, "chief_couplings": [{"pair": "Mn–Mn", "distance_Å": 3.28, "neighbours": 2, "spins": "opposed", "J_meV": -51.8}, {"pair": "Mn–Mn", "distance_Å": 3.77, "neighbours": 2, "spins": "opposed", "J_meV": -31.6}, {"pair": "Mn–Mn", "distance_Å": 5.0, "neighbours": 4, "spins": "parallel", "J_meV": -0.6}, {"pair": "Mn–Mn", "distance_Å": 5.75, "neighbours": 2, "spins": "parallel", "J_meV": -1.5}, {"pair": "Mn–Mn", "distance_Å": 6.15, "neighbours": 4, "spins": "half opposed", "J_meV": -0.9}, {"pair": "Mn–Mn", "distance_Å": 6.88, "neighbours": 4, "spins": "opposed", "J_meV": -0.16}, {"pair": "Mn–Mn", "distance_Å": 6.94, "neighbours": 4, "spins": "half opposed", "J_meV": -0.37}]}, "ground_state": {"method": "r²SCAN", "program": "dft", "energy_above_hull_meV_per_atom": 0, "magnetic_order": "antiferromagnetic"}, "notes_on_the_results": {"notes": ["They are fitted to E = −Σ J e·e over pairs of unit vectors, so a positive J favours parallel spins. There are 7 couplings, out to 6.9 Å, which take in those of longer bonds. The fit misses the energies by 0.12 meV per spin, where those energies span 170 meV per spin.", "All of one atom's couplings add up to: Mn +162 meV. In such a sum each counts as positive where it favours this order. In the model, parallel spins lie 170 meV per spin above this order, with the structure held.", "In the model this order is stable against every small turn, so no spiral, canting or other order lies lower.", "In one direction its order has next to no stiffness, since its layers or chains are hardly coupled or since couplings cancel, and a lone layer or chain of such spins never quite orders. So the Monte Carlo's figure is only an estimate: the temperature at which the order spreads across the finite sample that was simulated, or across one of its layers. Whether and where the real crystal orders would depend on its anisotropy and on quantum fluctuations, which are left out.", "The magnons are from linear spin-wave theory without anisotropy. The long waves' speed in the slowest direction couldn't be settled.", "The remaining notes are on the crystal's structure and ground state.", "Without a U, the gap in r²SCAN of a compound with moments on an open d shell can be several times too narrow."]}, "run_times": {"this_property": ["r²SCAN single point, 14 runs (spin-polarised): from 15 s (8 atoms, 72 k-points) to 38 s (32 atoms, 18 k-points) on 4 vCPUs (AMD EPYC), summing to 5.5 min.", "r²SCAN single point, 3 runs (spin-polarised): from 9 s to 13 s (both of those: 16 atoms, 36 k-points) on 16 vCPUs (AMD EPYC), summing to 34 s.", "UppASD, classical Heisenberg Monte Carlo temperature scan with the model's ground state and spin waves (4 spins and 44 couplings per cell, supercells of some thousands of spins): 32 s on 16 vCPUs (AMD EPYC).", "Together these used 40 vCPU-minutes."]}}